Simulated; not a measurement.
{"formula": "LiTl2US4", "space_group": "P2/m", "property": "magnetic ground state among collinear orders", "method": {"name": "r²SCAN", "program": "dft", "known_error": "On compounds of Ce, Yb and the actinides in our tests, it told rightly whether a magnet has a net moment or is an antiferromagnet in 29 of 41, and gave moments to 30 of 43 that have no magnetic order. Its competing phases and elements may have used any of our builds. Put on one zero, their energies agreed within 0.13 meV per atom in nine of ten, but about one magnetic run in fifty ended in another state."}, "notes": ["The moments are spins alone, and a site's is that within a sphere whose radius is about 0.4 of its atom's shortest bond.", "A label such as S2 counts that element's sites, in the structure's order.", "The values with spin–orbit coupling rest on a further run, with no atom moved and the spins started along c. All the others leave it out. A small change in an actinide's spin doesn't show that the coupling matters little.", "A partly filled 5f shell has several states in r²SCAN, and a calculation can end in one that is up to 0.1 eV per atom above the lowest, with another gap and another ranking of the magnetic orders.", "The moments on uranium are the spins alone, without the orbital moment, which opposes the spin and is usually as large or larger. The real moments on uranium, and their order, may be quite different, or they may vanish.", "r²SCAN puts the filled 5f levels of uranium too high and the empty ones too low, so the real gap may be much wider than r²SCAN's.", "The ground state's two gaps alone don't show whether spin–orbit coupling has inverted the bands.", "With spin–orbit coupling a gap in r²SCAN is usually too narrow, unless the bands are inverted, so it needn't be nearer the real one than the gap without."], "caution": "Some of these results are doubtful; see the notes after them.", "values": {"magnetic_order": "antiferromagnetic", "kind_of_order_is_decided_in_this_method": true, "net_moment_μB_per_formula_unit": 0.0, "site_moments_μB": {"U": [1.19, -1.19], "S2": [0.07, -0.07]}, "with_spin_orbit": {"sizes_of_spin_moments_μB": {"U": 1.08}}, "without_it_on_the_same_k_points": {"sizes_of_spin_moments_μB": {"U": 1.19}}, "list_of_orders": [{"order": "the ground state's order (spins opposed in all of the U–U pairs at 4.06 Å, none at 6.58 Å and all at 7.75 Å)", "energy_meV_per_magnetic_atom": -8.1}, {"order": "spins opposed in all of the U–U pairs at 4.06 Å, all at 6.58 Å and none at 7.75 Å", "energy_meV_per_magnetic_atom": -7.9}, {"order": "spins opposed in all of the U–U pairs at 4.06 Å, none at 6.58 Å and none at 7.75 Å", "energy_meV_per_magnetic_atom": -6.3}, {"order": "spins opposed in all of the U–U pairs at 4.06 Å, all at 6.58 Å and all at 7.75 Å", "energy_meV_per_magnetic_atom": -4.7}, {"order": "parallel spins", "energy_meV_per_magnetic_atom": 0}]}, "structure": {"cell": {"a": 6.578, "b": 4.062, "c": 7.754, "beta": 106.65}, "sites": [["Li", "1a", 0, 0, 0], ["Tl", "1f", 0, 0.5, 0.5], ["Tl", "1g", 0.5, 0, 0.5], ["U", "1e", 0.5, 0.5, 0], ["S", "2m", 0.273, 0, 0.8084], ["S", "2n", 0.2539, 0.5, 0.1967]], "relaxed_in": "r²SCAN", "starting_structure": "a calculated one from the Alexandria database"}, "ground_state": {"method": "r²SCAN", "program": "dft", "energy_above_hull_meV_per_atom": 16}, "notes_on_the_results": {"notes": ["By their coarse meshes of k-points, the list's energies can be several meV off.", "Spins are opposed in all of the U–U pairs at 4.06 Å. The spins form alternating (011) layers, 3.6 Å apart.", "This is the lowest state found from nine collinear starts. The list's distances and energies, per U, are from rougher runs with fewer k-points, on the structure relaxed from parallel spins. With the full k-points, and relaxed only where that promised a gain, this state lies 8.0 meV per U below parallel spins. Relaxing this order promised next to no gain, so its structure is the one to which the parallel start relaxed. The list leaves out further states, from −3.4 up."]}}